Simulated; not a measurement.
{"material": "amorphous Si₆₀Al₂₄Zn₁₆ oxide", "family": "silicate glasses and oxynitrides", "design": {"base": "Si", "second": "Al", "second_percent": 24, "third": "Zn", "third_percent": 16, "fourth": null, "fourth_percent": 0, "nitrogen": 0}, "nominal_atomic_percent": {"Al": 8.82, "O": 63.24, "Si": 22.06, "Zn": 5.88}, "method": "The learned potential PET-MAD-S 1.6 cooled 6 melts of about 99 atoms (starting temperature 3900 to 4300 K) at 85 to 95 K/ps, with its pressure corrected to DFT's, to 45% of their starting temperature, and then to 300 K in a few ps. r²SCAN+rVV10 then relaxed each glass's atoms and volume at 0 K. Springs kept the hot anions from pairing. So fast a quench leaves more disorder than a real glass has, and the composition may really crystallise or unmix. VASP then calculated the cells in r²SCAN+rVV10 at one k-point, without spin. A cell counts as relaxed if no force is over 0.15 eV/Å. A learned potential proposes how the ions follow a strain or a field, and directions in which it slides are pinned. That can leave one cell's modulus a fifth too high. The moduli are Voigt's averages, an upper bound. Neighbours are counted within 1.32 times the cation's usual distance to its three nearest anions, and their means are over the cations. The mean bond length averages each kind of bond's median. The formation energy is from the elements' crystals and molecules, whose runs had their own cutoff and k-meshes, with no correction. The electrons' responses are plain r²SCAN's. The spectrum is of independent electrons on a finer mesh, with the empty bands raised by HSE06's shift. Tauc's line is fitted where α is 30,000 to 200,000 per cm, and no gap is given where it ends well below the cells' lowest transitions. The index is at 633 nm, from ε∞ in a finite field, with that spectrum's dispersion.", "check_against_measurements": {"summary": "Against measurements on dense films and bulk glasses of oxides and oxynitrides, this method's mean error, and its root-mean-square error in a change, were: density 1% low and 5% (45 cases); Young's modulus 18% low and 21% (29 cases); index 1% high and 3% (34 cases); dielectric constant κ 3% low and 37% (76 cases); Tauc gap 13% low and 23% (31 cases, and 1 with no value). Over amorphous materials of all sorts, they were 1% high and 2% for 50 bond lengths, and 1% high and 13% for 53 coordination numbers. No formation energy or thermal conductivity was compared.", "properties": {"density": {"bar": "met", "least_change_taken_as_resolved": "12%"}, "Young's modulus": {"bar": "missed, with an error in a change of 21% (23% among films), against a bar of 11% and 64% for predicting no change", "least_change_taken_as_resolved": "26%"}, "refractive index": {"bar": "missed, with an error in a change of 4.1% among films, against a bar of 3.5% and 19% for predicting no change", "least_change_taken_as_resolved": "7%"}, "dielectric constant κ": {"bar": "missed, with an error in a change of 37% (45% among films), against a bar of 15% and 90% for predicting no change", "least_change_taken_as_resolved": "45%"}, "Tauc gap": {"bar": "missed, with an error in a change of 23%, against a bar of 9% and 39% for predicting no change", "least_change_taken_as_resolved": "26%"}, "mean bond length": {"bar": "missed, with an error in a change of 2.7% among films, against a bar of 2% and 22% for predicting no change", "least_change_taken_as_resolved": "4%"}, "mean coordination number": {"bar": "missed, with an error in a change of 13% (15% among films), against a bar of 10% and 69% for predicting no change", "least_change_taken_as_resolved": "17%"}}}, "density_g_per_cm3": {"mean": 2.847, "standard_error": 0.024, "cells": 6}, "youngs_modulus_gpa": {"mean": 80.758, "standard_error": 4.131, "cells": 6}, "refractive_index": {"mean": 1.578, "standard_error": 0.005, "cells": 4}, "static_dielectric_constant": {"mean": 5.863, "standard_error": 0.067, "cells": 4}, "tauc_gap_ev": {"mean": 5.418, "standard_error": 0.095, "cells": 4}, "mean_coordination": {"mean": 4.1, "standard_error": 0.019, "cells": 6}, "mean_bond_length_angstrom": {"mean": 1.724, "standard_error": 0.002, "cells": 6}, "formation_energy_ev_per_atom": {"mean": -2.826, "standard_error": 0.013, "cells": 6}, "reuss_lower_bound_on_youngs_modulus_gpa": 69.494, "neighbours": {"Al": {"O": {"number": 4.327, "median_distance_angstrom": 1.785}}, "O": {"Al": {"number": 0.597, "median_distance_angstrom": 1.785}, "Si": {"number": 1.401, "median_distance_angstrom": 1.623}, "Zn": {"number": 0.385, "median_distance_angstrom": 1.995}}, "Si": {"O": {"number": 4.0, "median_distance_angstrom": 1.623}}, "Zn": {"O": {"number": 4.143, "median_distance_angstrom": 1.995}}}, "spectrum": {"note": "Near and below the gap it includes the defect states that so fast a quench leaves.", "photon_energy_ev": [4.4, 4.9, 5.4, 5.9, 6.4, 6.9, 7.4, 7.9, 8.4], "epsilon_2": [0.0, 0.004, 0.015, 0.057, 0.121, 0.207, 0.331, 0.499, 0.605]}, "notes_on_the_results": {"remarks": ["HSE06's highest filled and lowest empty levels at Γ, which may be a defect's, lie 5.04, 4.50, 5.32, 5.59 eV apart in the cells. It puts the six levels on each side of the gap 1.28 eV further apart, on average, than r²SCAN does.", "Tauc's line is fitted to the cells' mean r²SCAN spectrum of independent electrons, raised by that much, where α is 30,000 to 200,000 cm⁻¹. α first reaches 10,000 cm⁻¹ at 5.90 eV and 100,000 cm⁻¹ at 7.75 eV.", "The cells' own indices are 1.568, 1.590, 1.570, 1.584, and those cells' mean density is 2.871 g/cm³."]}, "run_times": ["melt and quench on the learned potential PET-MAD-S 1.6 (with VASP's single points, to correct its pressure), 6 runs (98 to 103 atoms): 5,290 to 5,761 s each on 4 vCPUs (AMD EPYC).", "r²SCAN+rVV10 relaxation in VASP, 6 runs (98 to 103 atoms): 336 to 1,066 s each on 16 vCPUs (AMD EPYC, Intel Xeon).", "r²SCAN response to a field in VASP, 4 runs (98 to 103 atoms): 675 to 1,309 s each on 16 vCPUs (AMD EPYC, Intel Xeon).", "r²SCAN+rVV10 force constants in VASP, 4 runs (98 to 103 atoms): 720 to 1,454 s each on 16 vCPUs (AMD EPYC).", "r²SCAN+rVV10 elastic constants in VASP, 6 runs (98 to 103 atoms): 1,340 to 2,413 s each on 16 vCPUs (AMD EPYC, Intel Xeon).", "HSE06 levels in VASP, 4 runs (98 to 103 atoms): 112 to 135 s each on 16 vCPUs (AMD EPYC, Intel Xeon).", "r²SCAN optical spectrum in VASP, 4 runs (98 to 103 atoms): 393 to 940 s each on 16 vCPUs (AMD EPYC, Intel Xeon)."]}